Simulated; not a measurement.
{"series": "Capture at the levels of Mg_Hf–Zr_Hf in monoclinic HfO₂", "what_changes": "the charge", "about": "These values are gathered from the members' own records, and the series may have further members that aren't given here. A pair of members is compared in the methods that have both. The methods disagree on it if two put it in opposite orders, each by more than any stated margin, and it's otherwise too close to tell if one is within that margin. Signs are counted likewise. A percentage is null where the mean size is within the margin. Agreement between methods doesn't show that they're right.", "quantities": [{"quantity": "the level above the valence band, in eV", "methods_and_checks": ["DFT, in supercells of 120 to 224 sites, with the screened hybrid HSE06, r²SCAN with 1/ε∞ of exact exchange (DD-r²SCAN), the middle-range hybrid HISS and plain r²SCAN. Each has its own band edges and its own curves, along the line between the two charges' minima. A small v is a vacancy. HSE06's levels passed their lab check, missing 55 measured ones, mostly in Si, Ge and GaN, by 0.13 eV on average (10% of the gap), while HISS's and r²SCAN's failed it. HSE06's differences within a host missed by 0.14 eV, nearly their own mean size, its only three in oxides were about 0.4 eV too shallow, and no gate oxide or silicon nitride was checked."], "members": [{"member": "(+1/0)", "HSE06": 0.81, "DD-r²SCAN": 1.19, "HISS": 1.23, "r²SCAN": 0.16}, {"member": "(0/-1)", "note": "-1 is never the stable charge. Its own record has further notes.", "HSE06": 1.64, "DD-r²SCAN": 1.8, "HISS": 2.11, "r²SCAN": 0.59}, {"member": "(-1/-2)", "note": "-1 is never the stable charge.", "HSE06": 1.04, "DD-r²SCAN": 1.55, "HISS": 1.62, "r²SCAN": 0.37}], "agreement": {"margin": 0.03, "all methods": {"on_each_member's_sign": {"agree": 3, "disagree": 0}, "on_each_pair's_order": {"agree": 3, "disagree": 0}}, "DD-r²SCAN against HSE06": {"on_each_member's_sign": {"agree": 3, "disagree": 0}, "on_each_pair's_order": {"agree": 3, "disagree": 0}, "mean_difference": 0.35, "mean_absolute_difference_as_percent_of_the_mean_size": 30.1, "mean_absolute_difference_in_changes_between_members_as_percent_of_their_mean_size": 42.2}, "HISS against HSE06": {"on_each_member's_sign": {"agree": 3, "disagree": 0}, "on_each_pair's_order": {"agree": 3, "disagree": 0}, "mean_difference": 0.49, "mean_absolute_difference_as_percent_of_the_mean_size": 42.1, "mean_absolute_difference_in_changes_between_members_as_percent_of_their_mean_size": 19.3}, "r²SCAN against HSE06": {"on_each_member's_sign": {"agree": 3, "disagree": 0}, "on_each_pair's_order": {"agree": 3, "disagree": 0}, "mean_difference": -0.79, "mean_absolute_difference_as_percent_of_the_mean_size": 67.9, "mean_absolute_difference_in_changes_between_members_as_percent_of_their_mean_size": 48.2}}}, {"quantity": "the mean of the two charges' relaxation energies, in eV", "methods_and_checks": ["DFT, in supercells of 120 to 224 sites, with the screened hybrid HSE06, r²SCAN with 1/ε∞ of exact exchange (DD-r²SCAN), the middle-range hybrid HISS and plain r²SCAN. Each has its own band edges and its own curves, along the line between the two charges' minima. A small v is a vacancy. These missed their lab check: 20 in HSE06, mostly in GaN, were too large by 0.17 eV on average (53% of their mean), as an offset and not a factor, though changes within a host were good to 28%."], "members": [{"member": "(+1/0)", "note": "HSE06's, DD-r²SCAN's, HISS's and r²SCAN's rest on an extended curve.", "HSE06": 1.37, "DD-r²SCAN": 1.46, "HISS": 1.64, "r²SCAN": 0.93}, {"member": "(0/-1)", "note": "-1 is never the stable charge. Its own record has further notes. DD-r²SCAN's, HISS's and r²SCAN's rest on an extended curve. In HSE06 the relaxation energy of Mg_Hf–Zr_Hf(0) is from a calculated point that the curves leave out, where the carrier has partly spread.", "HSE06": 3.35, "DD-r²SCAN": 3.63, "HISS": 4.12}, {"member": "(-1/-2)", "note": "-1 is never the stable charge. HSE06's, DD-r²SCAN's and r²SCAN's rest on an extended curve.", "HSE06": 1.24, "DD-r²SCAN": 1.4, "HISS": 1.51}]}, {"quantity": "the classical barrier to capturing an electron, in eV, where the level is in the gap and the curves give one under 2.5", "methods_and_checks": ["DFT, in supercells of 120 to 224 sites, with the screened hybrid HSE06, r²SCAN with 1/ε∞ of exact exchange (DD-r²SCAN), the middle-range hybrid HISS and plain r²SCAN. Each has its own band edges and its own curves, along the line between the two charges' minima. A small v is a vacancy. These missed their lab check: half of 16 in HSE06 were 0.12 to 2.3 eV where the measured activation energy is under 0.09, so a high one doesn't show that the real capture is slow."], "members": [{"member": "(+1/0)"}, {"member": "(0/-1)", "note": "-1 is never the stable charge. Its own record has further notes. HSE06's and HISS's rest on an extended curve.", "HSE06": 0.0, "HISS": 0.01, "r²SCAN": 0.0}, {"member": "(-1/-2)", "note": "-1 is never the stable charge."}]}, {"quantity": "the classical barrier to capturing a hole, in eV, where the level is in the gap and the curves give one under 2.5", "methods_and_checks": ["DFT, in supercells of 120 to 224 sites, with the screened hybrid HSE06, r²SCAN with 1/ε∞ of exact exchange (DD-r²SCAN), the middle-range hybrid HISS and plain r²SCAN. Each has its own band edges and its own curves, along the line between the two charges' minima. A small v is a vacancy. These missed their lab check: half of 16 in HSE06 were 0.12 to 2.3 eV where the measured activation energy is under 0.09, so a high one doesn't show that the real capture is slow."], "members": [{"member": "(+1/0)", "note": "HSE06's, DD-r²SCAN's, HISS's and r²SCAN's rest on an extended curve.", "HSE06": 0.04, "DD-r²SCAN": 0.0, "HISS": 0.02}, {"member": "(0/-1)", "note": "-1 is never the stable charge. Its own record has further notes. r²SCAN's rests on an extended curve."}, {"member": "(-1/-2)", "note": "-1 is never the stable charge. HSE06's, DD-r²SCAN's, HISS's and r²SCAN's rest on an extended curve.", "HSE06": 0.0, "DD-r²SCAN": 0.01, "HISS": 0.0, "r²SCAN": 0.05}]}]}